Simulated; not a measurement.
{"formula": "NbB3", "space_group": "C2/c", "property": "orbital make-up of the electronic states", "method": {"name": "r²SCAN, with Löwdin's projections of the states", "program": "our DFT code", "known_error": "In our tests on 61 crystals, our DFT code and VASP agreed within 0.05 eV on a centre and 1 point on a share nine times in ten, but another choice of orbitals often changes a share by 10 to 60% of itself, and typically moves a centre by 0.1 eV, or by 0.3 for an early metal's d and 0.7 for a metal's p."}, "notes": ["Our DFT code projects the states on free atoms' orbitals, made orthogonal by Löwdin's method, and our own script averages over energy, so counts and shares are approximate.", "A shell's centre is the mean energy of the middle 80% of its filled states, over all its element's atoms, and its marks are the means around their 10% and 90% points. Its count includes its share of the bonds, so a formally empty shell has one too.", "Energies are from the Fermi level, and states are counted down to −17 eV. A shell may have gaps between its marks, so its centre is a mean and needn't be a level. Weight in a distant band can pull a mark far out, and the centre too.", "Densities of states are of both spins, and are converged to about 5%, except beside narrow peaks and in dips. Those at the Fermi level are averaged over about 0.1 eV, so beside a steep edge they take in its tail.", "The rest of the states lies in shells that aren't named, such as most elements' outer s, or in no orbital, as between the atoms. Most metals' empty p shells aren't projected on, so their neighbours' counts and shares take in part of that weight."], "values": {"filled_shells": {"Nb 4d": {"electrons_per_atom": 4.1, "centre_eV": -4.28, "lower_mark_eV": -9.4, "upper_mark_eV": -0.7}, "B 2p": {"electrons_per_atom": 2.4, "centre_eV": -6.1, "lower_mark_eV": -11.3, "upper_mark_eV": -2.6}}, "states_at_the_fermi_level_per_eV_per_atom": 0.21, "mean_states_per_eV_per_atom_in_ranges_from_the_fermi_level": {"−1.5 to 0 eV": 0.18, "−0.3 to 0 eV": 0.19, "0 to 0.3 eV": 0.24, "0 to 1.5 eV": 0.3}, "shares_at_the_fermi_level_percent": {"Nb 4d": 69, "B 2p": 28, "the rest": 3}, "states_at_the_fermi_level_per_eV_per_atom_of_its_element": {"Nb 4d": 0.59, "B 2p": 0.079}}, "structure": {"cell": {"a": 5.347, "b": 3.078, "c": 16.842, "beta": 93.4}, "sites": [["Nb", "8f", 0.0179, 0.0437, 0.3485], ["B", "8f", 0.1174, 0.4568, 0.55], ["B", "8f", 0.1671, 0.4566, 0.75], ["B", "8f", 0.21, 0.4397, 0.9502]], "relaxed_in": "r²SCAN", "starting_structure": "a calculated one from the Open Quantum Materials Database"}, "ground_state": {"method": "r²SCAN", "program": "our DFT code", "energy_above_hull_meV_per_atom": 94, "magnetic_order": "none"}, "notes_on_the_results": {"notes": ["Within 1.5 eV of the Fermi level the density of states, per eV and atom and averaged over about 0.1 eV, is highest (0.37) at the upper end of that range. Within 1.5 eV of the Fermi level it is lowest (0.050) at the lower end of that range."]}, "run_times": {"this_property": ["Our DFT code, r²SCAN single point with density of states (16 atoms, 507 k-points, 2,500-point k-mesh for the density of states): 30 s on 16 vCPUs (AMD EPYC)."]}}